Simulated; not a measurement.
{"formula": "Eu2SiO4(CO3)", "space_group": "P-1", "property": "relaxed structure and formation energy", "method": {"name": "r²SCAN", "program": "dft", "known_error": "On oxides and halides in our tests, it missed measured formation enthalpies by 0.07 eV per atom and volumes by 1% on average. Its competing phases and elements may have used any of our builds. Put on one zero, their energies agreed within 0.13 meV per atom in nine of ten, but about one magnetic run in fifty ended in another state."}, "notes": ["A learned potential took the relaxation's first steps, and DFT finished it. No distortion of lower symmetry was looked for, except any that an order of spins or orbitals brings, so the crystal may be unstable against one.", "The hull is built from a list of measured and predicted phases of these elements, in the same method. Most of those were relaxed by a learned potential and then loosely by DFT, which in a few left the potential's cell as it was.", "A label such as Eu1 counts that element's sites, in the structure's order.", "Our list of phases has no other structure of this formula, so none was compared.", "r²SCAN puts Eu's filled 4f levels too high, which narrows the gap of a compound of divalent Eu or closes it, and its volume can be 5% too small. It also binds trivalent Eu too weakly, by about 0.6 eV for each Eu atom beyond its usual error, in our test against measurement.", "Beside the open 4f shell of trivalent Ce, Eu or Yb, the gap in r²SCAN usually opens at the 4f levels, and was 4 to 8 times too narrow in our tests on five oxides.", "r²SCAN can choose the wrong magnetic order, or give one to a crystal that really has none."], "caution": "Some of these results are doubtful; see the notes after them.", "values": {"formation_energy_eV_per_atom": -2.777, "energy_above_hull_meV_per_atom": 0, "cohesive_energy_eV_per_atom": 6.1, "band_gap_eV": 0.26, "gap_is_direct": false, "least_direct_gap_eV": 0.33, "density_g_per_cm3": 5.76, "volume_Å3_per_atom": 11.95, "magnetic_order": "ferromagnetic", "kind_of_order_is_decided_in_this_method": true, "net_moment_μB_per_formula_unit": 12.0, "dimensions_of_bonding": 3, "is_polar": false, "nearest_neighbours_Å": {"C–O": 1.27, "Si–O": 1.62, "Eu–O": 2.31}, "neighbours": {"Eu1": "9 O (7 at 2.31 to 2.47 and 2 at 3.02 to 3.17 Å) [1 more O at 3.55 Å]", "Eu2": "8 O at 2.35 to 2.56 Å", "Si": "4 O at 1.62 to 1.66 Å [SiO₄ tetrahedron, angles 102 to 113°]", "C": "3 O (1 at 1.27, 1 at 1.28 and 1 at 1.29 Å)", "O1": "1 Si at 1.64 Å and 3 Eu (1 at 2.34, 1 at 2.39 and 1 at 3.17 Å)", "O2, O4 and O7": "1 C at 1.27 to 1.29 Å and 2 Eu at 2.39 to 2.56 Å", "O3": "1 Si at 1.66 Å and 3 Eu (1 at 2.42, 1 at 2.47 and 1 at 2.48 Å)", "O5 and O6": "1 Si at 1.62 to 1.63 Å and 2 Eu at 2.31 to 2.43 Å"}, "shortest_distances_of_other_pairs_Å": {"Eu–Si": 3.11, "Eu–C": 3.23, "Eu–Eu": 3.56, "Si–Si": 3.79}, "lowest_mixture_of_other_formulas": [{"formula": "Eu5Si3O13", "space_group": "P6_3/m", "share_of_atoms": 0.509, "formation_energy_eV_per_atom": -3.287, "structure_is_from": "the Materials Project"}, {"formula": "Eu2(CO3)3", "space_group": "C2", "share_of_atoms": 0.424, "formation_energy_eV_per_atom": -2.18, "structure_is_by_analogy": true}, {"formula": "SiO2", "space_group": "P3_221", "share_of_atoms": 0.054, "formation_energy_eV_per_atom": -3.021, "structure_is_from": "the Materials Project"}, {"formula": "O2", "space_group": "C2/m", "share_of_atoms": 0.012, "formation_energy_eV_per_atom": -0.028, "structure_is_from": "the Materials Project"}], "energy_above_that_mixture_meV_per_atom": -14}, "structure": {"cell": {"a": 6.561, "b": 6.647, "c": 6.797, "alpha": 94.69, "beta": 116.81, "gamma": 91.89}, "sites": [["Eu", "2i", 0.2264, 0.3503, 0.301], ["Eu", "2i", 0.2478, 0.0905, 0.7953], ["Si", "2i", 0.2436, 0.8487, 0.2651], ["C", "2i", 0.3124, 0.593, 0.7666], ["O", "2i", 0.0044, 0.2604, 0.9193], ["O", "2i", 0.1676, 0.7226, 0.7523], ["O", "2i", 0.1669, 0.0214, 0.4036], ["O", "2i", 0.235, 0.414, 0.6633], ["O", "2i", 0.3875, 0.6798, 0.4185], ["O", "2i", 0.3812, 0.9674, 0.1558], ["O", "2i", 0.4731, 0.3594, 0.1222]], "relaxed_in": "r²SCAN", "before_relaxation": {"source": "a guess, made by putting other elements into another crystal's structure, and relaxing or resizing it with learned potentials", "space_group": "P-1", "cell": {"a": 6.592, "b": 6.7, "c": 6.796, "alpha": 95.64, "beta": 116.43, "gamma": 92.46}, "sites": [["Eu", "2i", 0.2444, 0.3287, 0.3107], ["Eu", "2i", 0.2489, 0.0827, 0.7967], ["Si", "2i", 0.2349, 0.8403, 0.2573], ["C", "2i", 0.3023, 0.5914, 0.7663], ["O", "2i", 0.0173, 0.2463, 0.9361], ["O", "2i", 0.1532, 0.7159, 0.7444], ["O", "2i", 0.1701, 0.0097, 0.41], ["O", "2i", 0.2352, 0.4066, 0.6719], ["O", "2i", 0.3699, 0.6667, 0.3998], ["O", "2i", 0.3823, 0.9645, 0.1615], ["O", "2i", 0.4849, 0.3494, 0.1239]]}}, "notes_on_the_results": {"notes": ["Through its 9 O, Eu1 shares a face with 1 Eu, edges with 4 Eu and 2 Si, and corners with 2 Eu, 2 Si and 3 C. Through its 8 O, Eu2 shares a face with 1 Eu, edges with 4 Eu and 1 Si, and corners with 2 Eu, 3 Si and 3 C. Through its 4 O, Si shares edges with 3 Eu, and corners with 5 Eu. Through its 3 O, C shares corners with 6 Eu.", "The formation energy is relative to distorted bcc Eu (antiferromagnetic in r²SCAN), diamond Si, graphite and O₂ molecules.", "Its Eu has a moment of about 6 μB, which marks it as trivalent, or nearly so. The real trivalent ion has no moment in its ground state, since its orbital moment, which is left out here, cancels its spin. r²SCAN also puts its one empty majority-spin 4f level at or just above the Fermi level, which closes any real gap or makes it far too narrow.", "The band gap is indirect, from the zone-boundary point k = (0, 0, 0.5) to the zone-boundary point k = (0.5, −0.5, 0). Both edges of the gap belong to the majority spin. The least direct gap within one spin lies at the zone-boundary point k = (0, 0, 0.5). Here k is in the reciprocal axes of the conventional cell."]}, "run_times": {"relaxation_and_ground_state": ["The learned potential PET-OMat, first guess at the structure, which DFT may not use (22 atoms): 9 s on 4 vCPUs (Intel Xeon).", "r²SCAN single point, 47 runs (spin-polarised): from 6 s (22 atoms, 48 k-points, light settings) to 2.3 min (88 atoms, 42 k-points) on 16 vCPUs, summing to 20 min.", "r²SCAN relaxation (22 atoms, 80 k-points, spin-polarised, 10 steps): 35 s on 16 vCPUs (AMD EPYC).", "r²SCAN single point with band energies, 3 runs (22 atoms, 168 k-points, spin-polarised): from 21 s to 53 s (both of those: bands at 30 k-points) on 16 vCPUs, summing to 1.9 min.", "Together these used 6.0 vCPU-hours."]}}